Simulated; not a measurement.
{"formula": "ZnAsF5", "space_group": "C2/c", "property": "point defect", "of": {"defect": "interstitial H"}, "method": {"name": "r²SCAN supercell at one k-point, searched from several starting structures in PBEsol, corrected for its size, and set against HSE06's band edges", "program": "VASP 6.6.1, with our DFT code for the band edges and the permittivity, and pydefect 0.10.1 for the correction"}, "notes": ["Charges from +1 to −1 were calculated, in a supercell of 70 atoms whose images lie 9.5 Å apart. There, at one mean-value k-point, away from Γ, VASP relaxed eleven defect structures with PBEsol, and then, with r²SCAN, the best at each charge that the defect held. A relaxation stops, often at its first step in the second functional, once it is predicted to gain under 4 meV more in the first or 8 meV in the second, and that gain is counted. One that runs out of steps may have up to 50 meV left. The size correction (after Kumagai and Oba) uses a static permittivity of 8 to 22 by axis.", "Only its likeliest places were calculated, so a lower one may have been missed. Only the nearest neighbours are listed, so longer bonds may be left out.", "The remaining notes are on the crystal's structure and ground state.", "The gap of a halide in r²SCAN is typically 25 to 35% too narrow, by our tests."], "caution": "Some of these results are doubtful; see the notes after them.", "structure": {"cell": {"a": 7.144, "b": 7.391, "c": 7.218, "beta": 102.6}, "sites": [["Zn", "4a", 0, 0, 0], ["As", "4e", 0, 0.441, 0.25], ["F", "4e", 0, 0.9152, 0.25], ["F", "8f", 0.1027, 0.2704, 0.1307], ["F", "8f", 0.2216, 0.4242, 0.4632]], "relaxed_in": "r²SCAN", "starting_structure": "a calculated one from the Alexandria database"}, "values": {"stable_charges": null, "transition_levels": null, "formation_energy_with_fermi_level_at_valence_band_top_eV": null, "formation_energy_with_fermi_level_in_mid_gap_eV": null}, "ground_state": {"method": "r²SCAN", "program": "our DFT code", "energy_above_hull_meV_per_atom": 96, "magnetic_order": "none"}, "notes_on_the_results": {"notes": ["The band edges are HSE06's, by our DFT code, 6.5 eV apart. Aligned by the mean electrostatic potential, HSE06's valence-band top lies 0.81 eV below r²SCAN's, and its conduction-band bottom 0.47 eV above r²SCAN's, whose gap is 5.25 eV with the supercell's settings. Unless it is said below, a deep level stays put while those edges move, so its depth changes by that edge's shift.", "The defect's levels aren't settled, since at a charge of 0 the whole cell rearranged. Started from the same rearrangement, the perfect supercell gains nothing that matters in PBEsol, so the rearrangement is the defect's own, and reaches too far for this cell.", "The study goes on without counting those runs of the defect, so none of the numbers below is settled. As the Fermi level rises through the gap, the defect's charge goes from +1 to −1. (+1/−1) lies 3.86 eV above the valence-band top and 2.68 eV below the conduction-band bottom. It takes more than one electron at once (negative U), and there the charge 0 lies 1.10 eV higher. A missing state could only deepen the donor and acceptor levels.", "At a charge of +1, it has 2 F at 1.11 to 1.18 Å, and one F atom has moved 0.9 Å towards it. At a charge of −1, it has 1 As at 1.52 Å, and one F atom has moved 1.6 Å away from it.", "Formation energy, not settled: 0.81 eV with the Fermi level in mid-gap (−2.46 eV at the valence-band top and −1.28 eV at the conduction-band bottom), under the conditions of growth that favour the defect most, with a chemical potential, counted from the element at 0 K, of −0.71 eV for H, in equilibrium with H₂ gas at 1000 K and 1 bar. Steam and other gaseous compounds are counted only as solids at 0 K, so in a crystal that hydrogen reduces easily the true energy is higher. Where the energy is below zero, the defect would form until it had moved the Fermi level. From H₂ gas at 1000 K and 1 bar, whatever else that would form, H⁺ costs −2.46 eV with the Fermi level at the valence-band top.", "At a charge of 0 and −1 at least one starting structure didn't settle, or rearranged the whole cell, and is left out.", "These further numbers aren't settled. Another state at a charge of 0 isn't counted, since the whole cell rearranged. If it is counted, then by r²SCAN's own states, at +1, 0 and −1, the uncounted state at a charge of 0 misses being stable by 0.91 eV.", "The remaining notes are on the crystal's structure and ground state.", "The crystal's relaxation moved far from the starting structure."], "on_the_method": {"known_error": "This sort of defect wasn't checked systematically, but donors' levels deeper than 0.1 eV were 0.4 eV from measured ones on average, and anion vacancies' 0.6 eV; formation energies were 0.5 eV off for Schottky and Frenkel pairs, nearly all in halides, and a like calculation of neutral oxygen vacancies was 0.8 eV off."}}, "run_times": {"this_property": ["Our DFT code, r²SCAN single point (14 atoms, 50 k-points): 13 s on 4 vCPUs (Intel Xeon).", "Our DFT code, r²SCAN single point (14 atoms, 240 k-points): 5 s on 16 vCPUs (AMD EPYC).", "Our DFT code, HSE06 single point with band energies (14 atoms, 45 k-points, bands at 6 k-points): 44 s on 16 vCPUs (AMD EPYC).", "Our DFT code, r²SCAN single point with band energies (14 atoms, 96 k-points, bands at 4 k-points): 29 s on 4 vCPUs (Intel Xeon).", "Our DFT code, r²SCAN DFPT Γ-point phonons, permittivity and Born charges with their ground state (14 atoms, 50 k-points, further k-points of its own for the field's response): 20 s on 16 vCPUs (AMD EPYC).", "pydefect, finite-size charge corrections, 11 runs: 2 to 3 s each on 4 vCPUs (AMD EPYC), summing to 23 s.", "Its runs, timed or not, include those on the perfect crystal, and any on an element, but not those behind its hull of competing phases."]}}